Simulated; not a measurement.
{"material": "amorphous Ta₃₉Nb₃₁Hf₁₈Ge₁₂ oxide", "nominal_atomic_percent": {"Ge": 3.58, "Hf": 5.37, "Nb": 9.25, "O": 70.15, "Ta": 11.64}, "how_its_cells_were_made": "The learned potential PET-MAD-S 1.6 cooled 6 melts of about 100 atoms (starting temperature 4000 to 4400 K) at 87 to 97 K/ps, with its pressure corrected to DFT's, to 45% of their starting temperature, and then to 300 K in a few ps. VASP, in r²SCAN+rVV10 without spin, then relaxed each glass's atoms and volume at 0 K. Springs kept the hot anions from pairing. So fast a quench leaves more disorder than a real glass has, and the composition may really crystallise or unmix.", "cell": "Number 4 of 6. One cell's values scatter about the glass's.", "atoms_in_the_cell": {"Ge": 3, "Hf": 5, "Nb": 9, "O": 71, "Ta": 13}, "structure": {"method": "A learned potential's quench, last relaxed in r²SCAN+rVV10 by our DFT code.", "cubic_cell_side_angstrom": 11.241, "positions_angstrom": {"Ge": [[10.66, 10.47, 1.21], [2.88, 6.32, 4.68], [5.17, 4.66, 2.89]], "Hf": [[2.77, 5.59, 1.14], [9.64, 1.79, 10.16], [6.14, 2.62, 0.06], [7.14, 9.44, 6.23], [6.58, 10.78, 2.71]], "Nb": [[3.89, 0.76, 1.37], [7.34, 6.63, 4.75], [10.7, 3.85, 1.93], [8.11, 3.72, 7.22], [9.88, 9.71, 9.7], [1.49, 1.59, 4.0], [7.53, 2.97, 3.56], [4.17, 4.62, 9.17], [9.42, 7.17, 0.7]], "O": [[2.04, 11.0, 10.11], [1.87, 0.9, 7.59], [9.51, 9.33, 0.39], [7.65, 7.19, 1.13], [10.66, 6.67, 7.26], [10.62, 0.22, 11.05], [2.98, 9.01, 8.94], [3.13, 2.99, 9.03], [3.75, 4.42, 7.03], [6.36, 8.14, 4.7], [4.36, 5.41, 4.62], [8.81, 2.44, 8.31], [10.53, 10.63, 2.9], [1.36, 5.58, 5.15], [8.38, 5.32, 8.39], [5.8, 9.17, 1.69], [9.05, 7.21, 4.14], [4.45, 6.42, 8.51], [9.07, 9.73, 5.48], [2.96, 7.83, 5.51], [8.07, 2.56, 11.02], [5.63, 8.7, 7.34], [8.73, 9.04, 8.35], [9.58, 7.39, 10.03], [7.97, 7.46, 6.59], [1.07, 0.0, 4.85], [1.01, 4.8, 1.52], [3.59, 4.19, 2.31], [6.32, 3.52, 1.93], [3.53, 10.3, 0.7], [4.87, 6.22, 1.55], [2.18, 1.07, 2.35], [5.85, 1.64, 9.52], [3.56, 10.57, 5.82], [9.67, 4.45, 6.22], [2.55, 9.44, 3.31], [4.7, 0.56, 3.19], [5.52, 10.02, 9.67], [6.76, 5.23, 5.96], [2.39, 6.74, 3.01], [9.04, 3.9, 3.06], [9.79, 5.43, 0.97], [0.16, 2.43, 9.31], [5.13, 1.95, 6.37], [0.23, 2.88, 3.44], [1.16, 9.37, 6.93], [3.12, 1.95, 4.77], [6.7, 5.55, 3.35], [0.84, 3.05, 6.29], [7.73, 1.26, 3.02], [7.72, 2.83, 5.48], [5.54, 4.31, 10.35], [10.7, 11.05, 8.53], [0.42, 8.56, 4.31], [1.9, 7.55, 0.74], [6.23, 3.73, 7.77], [3.98, 2.19, 0.33], [5.56, 3.32, 4.19], [1.04, 9.75, 1.1], [4.09, 8.06, 10.94], [2.99, 5.25, 10.46], [1.04, 4.72, 8.15], [0.46, 9.06, 9.76], [10.53, 2.64, 0.65], [8.43, 11.24, 9.89], [6.9, 11.12, 7.31], [10.61, 7.86, 2.13], [6.36, 7.59, 10.07], [8.18, 9.59, 2.87], [6.24, 10.77, 4.8], [5.92, 0.66, 1.05]], "Ta": [[2.43, 9.2, 10.84], [9.07, 7.01, 8.09], [5.78, 7.64, 0.67], [6.67, 0.08, 9.12], [1.31, 10.58, 8.43], [4.63, 0.68, 5.14], [9.65, 9.05, 3.9], [0.24, 4.91, 6.5], [1.32, 8.31, 2.5], [4.86, 8.21, 8.94], [2.01, 9.5, 5.27], [5.25, 3.92, 6.11], [1.5, 2.75, 8.14]]}}, "density": {"method": "The volume that VASP's r²SCAN+rVV10 gave after the learned potential's quench.", "known_error": "It was 4% from the measured density (root mean square) in 45 oxide glasses and dense films.", "g_per_cm3": 6.35}, "thermal_conductivity": {"method": "Calculated by the harmonic theory of Allen and Feldman, in r²SCAN+rVV10 without spin, by our plane-wave PAW DFT code. That relaxed the cell's atoms again at its volume, to 0.003 eV/Å, and found its force constants by perturbation theory, at 500 eV and Γ. They were interpolated to 4×4×4 wavevectors, with the long-ranged forces of the Born charges. A mode's diffusivity sums its couplings to the others by the heat flux, and we gave that sum's delta function a Gaussian's standard deviation of 1.1 meV, which is four spacings of the lower half of the modes. The modes have Bose–Einstein statistics, and the structure is frozen at every temperature. Anharmonicity, the long free paths of sound waves, any electrons' heat and a film's interfaces are left out.", "known_error": "It usually reads low, and it failed its check on films. For about 55 bulk oxide glasses at room temperature, it gave a median 0.8 of the measured value, and 0.65 to 1.1 for eight in ten. About a quarter of those were measured as diffusivities, which we multiplied by our own heat capacities. For 19 oxide and nitride films the median was 0.8 too, but that range was 0.5 to 1.6, and it predicted the changes between one laboratory's films no better than assuming none. In–Zn and In–Ga–Zn oxides read 0.45 to 0.75, and no oxide of Hf or Zr could be checked. Other temperatures are nearly unchecked, and the cold values can be much lower still, as Si₃N₄'s was at 100 K.", "cautions": ["Some of these results are doubtful; see the notes after them."], "at_300_k_w_per_m_k": 0.616, "along_x_y_and_z_at_300_k_w_per_m_k": [0.599, 0.611, 0.639], "by_temperature_w_per_m_k": {"100 K": 0.326, "150 K": 0.434, "200 K": 0.512, "250 K": 0.572, "300 K": 0.616, "400 K": 0.676, "500 K": 0.712, "600 K": 0.734}, "notes_on_the_results": {"cautions": ["In this cell, some interpolated modes away from Γ are imaginary, and are left out."]}}, "dielectric_response": {"method": "Perturbation theory in r²SCAN+rVV10 by our DFT code, on a shifted 2×2×2 mesh, with the ions' part from the harmonic modes at Γ. One soft mode can dominate that part in a cell.", "known_error": "These weren't themselves checked against measurements. In 356 oxide cells both constants were a median 2% above those of a method in VASP, whose static constant erred by about 25% against measured oxides. That one was 1.6 to 1.8 times too high for five of nine films with much La or Zr, and only 0.4 to 0.6 of the four highest measured constants, those of Nb₂O₅, SrTa₂O₆, LaLuO₃ and a bismuth borate.", "electronic_dielectric_constant": 4.1, "static_dielectric_constant": 17.9, "mean_born_charges_e": {"Ge": 3.9, "Hf": 5.69, "Nb": 5.78, "O": -2.34, "Ta": 5.72}}, "run_times": ["r²SCAN+rVV10 relaxation, perturbation theory with a field and Allen–Feldman sums in our DFT code (101 atoms): 679 s on 16 vCPUs (AMD EPYC)."]}